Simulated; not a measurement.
{"formula": "LaCoNiP2", "space_group": "I-4m2", "property": "plasma frequency and Fermi velocity", "method": {"name": "r²SCAN", "program": "The DFT code and BoltzTraP2 26.3.1", "known_error": "In our tests on 28 metals, its plasma frequencies missed the measured ones by 13% in the median and were mostly too high, most of all in the magnets Fe and FeSn, at 1.7 and 2.6 times the measured."}, "notes": ["BoltzTraP2 interpolated the bands from 556 irreducible k-points. The sums over the Fermi surface are at 300 K, without spin–orbit coupling. The plasma frequency is Drude's, unscreened. All electrons are taken to have one mean free path λ, which isn't calculated. Correlations that make electrons heavier are left out.", "These are the figures of the magnetic order that is given, and can change much with that order.", "The remaining notes are on the crystal's structure and ground state.", "r²SCAN puts the magnetic metals Cr, Fe and Co too low in energy beside many of their compounds, so one that has been made can seem unstable, most of all where that element is among its competing phases.", "r²SCAN can give a metal moments that are too large, or that the real one lacks, and can choose the wrong order."], "structure": {"cell": {"a": 3.809, "c": 11.115}, "sites": [["La", "2a", 0, 0, 0], ["Co", "2c", 0, 0.5, 0.25], ["Ni", "2d", 0, 0.5, 0.75], ["P", "4e", 0, 0, 0.3554]], "relaxed_in": "r²SCAN", "starting_structure": "a calculated one from the Alexandria database"}, "values": {"plasma_frequency_eV": 3.98, "rms_fermi_velocity_1e5_m_per_s": 4.73, "resistivity_times_mean_free_path_1e-16_ohm_m2": 15.7, "lowest_plasma_frequency_eV": 3.75, "highest_plasma_frequency_eV": 4.09, "resistivity_times_mean_free_path_along_best_axis_1e-16_ohm_m2": 15.4, "resistivity_times_mean_free_path_along_worst_axis_1e-16_ohm_m2": 16.3, "spin_polarisation_of_current_percent": 23}, "ground_state": {"method": "r²SCAN", "program": "dft", "energy_above_hull_meV_per_atom": 10, "magnetic_order": "ferromagnetic"}, "notes_on_the_results": {"notes": ["The plasma frequency is 4.09 eV in the ab plane and 3.75 along c, with a root mean square of 3.98.", "The resistivity times λ is 15.4 × 10⁻¹⁶ Ω m² in the ab plane and 16.3 along c, with a harmonic mean of 15.7.", "The mean plasma frequency is 3.11 eV for the majority spin and 2.47 eV for the minority spin, which add in squares. In these sums the two spins have 0.23 and 0.21 states per eV and atom, with root-mean-square velocities of 5.09 and 4.29 × 10⁵ m/s. With one relaxation time, the current's spin polarisation is 23%, in favour of the majority spin."]}, "run_times": {"this_property": ["r²SCAN single point with band energies (5 atoms, 1,200 k-points, bands at 89 k-points, spin-polarised): 32 s on 4 vCPUs (AMD EPYC).", "r²SCAN single point with band energies, 4 runs (5 atoms, 1,200 k-points, spin-polarised): from 16 s (bands at 320 k-points) to 23 s (bands at 556 k-points) on 16 vCPUs (AMD EPYC), summing to 75 s.", "BoltzTraP2, band interpolation and Boltzmann transport, 3 runs (5 atoms, 7 bands): from 7 s (89 irreducible k-points) to 10 s (556 irreducible k-points) on 4 vCPUs (Intel Xeon), summing to 25 s.", "Together these used 24 vCPU-minutes."]}}